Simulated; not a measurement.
{"formula": "Cu2HgSiSe2S2", "space_group": "Fmm2", "property": "point defect", "of": {"defect": "Se vacancy"}, "method": {"name": "HSE06 supercell at one k-point, with the atoms held where r²SCAN left them after a search in PBEsol, and corrected for its size", "program": "VASP 6.6.1, with our DFT code for the band gap and the permittivities, and pydefect 0.10.1 for the correction", "known_error": "Seven anion vacancies' levels were 0.5 eV from measured ones on average."}, "notes": ["Charges from +2 to −2 were calculated, in a supercell of 48 atoms whose images lie 10.3 Å apart. There, at one mean-value k-point, away from Γ, VASP relaxed 15 defect structures with PBEsol, and then, with r²SCAN, the best at each charge that the defect held. A relaxation stops, often at its first step in the second functional, once it is predicted to gain under 4 meV more in the first or 8 meV in the second, and that gain is counted. One that runs out of steps may have up to 50 meV left. The size correction (after Kumagai and Oba) uses a static permittivity of 10.9 to 17.2 by axis, from our DFT code's perturbation theory with r²SCAN. That functional gives this crystal a direct gap of only 0.53 eV, so the permittivity is a rough one, from a coarse k-mesh that avoids the points of high symmetry.", "VASP then ran HSE06 on four of the defect's structures and on the perfect cell, with the atoms held. Those are the states that were stable in r²SCAN or might become so, and the hybrid hasn't tested any other charge. The valence-band top is the perfect cell's highest level, moved by r²SCAN's step from its k-point to the true top, and the gap of 1.3 eV is HSE06's by our DFT code. These values leave out spin–orbit coupling, which hardly changes the ground state's gap.", "The remaining notes are on the crystal's structure and ground state.", "r²SCAN puts Cu's and Ag's filled d levels too high, so such a compound's gap is typically 0.6 to 1.1 eV too narrow, and can close."], "caution": "Some of these results are doubtful; see the notes after them.", "structure": {"cell": {"a": 7.92, "b": 7.962, "c": 10.574}, "sites": [["Cu", "8b", 0.25, 0.25, 0], ["Hg", "4a", 0, 0, 0.2376], ["Si", "4a", 0, 0, 0.7272], ["Se", "8c", 0, 0.2195, 0.8681], ["S", "8d", 0.2167, 0, 0.6043]], "relaxed_in": "r²SCAN", "starting_structure": "a calculated one from the Open Quantum Materials Database"}, "values": {"host_band_gap_eV": 1.32, "stable_charges": [2, 0, -1], "transition_levels": [{"charges": "+2/0", "above_valence_band_eV": 0.2, "below_conduction_band_eV": 1.12}, {"charges": "0/-1", "above_valence_band_eV": 1.25, "below_conduction_band_eV": 0.06}]}, "ground_state": {"method": "r²SCAN", "program": "our DFT code", "energy_above_hull_meV_per_atom": 23, "magnetic_order": "none"}, "notes_on_the_results": {"notes": ["As the Fermi level rises through the gap, the defect's charge goes from +2 to 0, then −1. (+2/0) lies 0.20 eV above the valence-band top and 1.12 eV below the conduction-band bottom. It takes more than one electron at once (negative U), and there the charge +1 lies 0.82 eV higher. (0/−1) lies 1.25 eV above the valence-band top and 0.06 eV below the conduction-band bottom.", "Counting from the valence-band top, the study from r²SCAN's energies, in the same gap, has (+2/0) at 0.06 eV.", "At a charge of +2, its nearest Si (at first 2.30 Å away) moves about 0.85 Å outwards, its 2 nearest Cu (at first 2.43 Å away) move about 0.55 Å outwards, and its nearest Hg (at first 2.63 Å away) moves about 0.5 Å outwards. At a charge of 0, one Hg atom nearby moves 2.4 Å, into the empty site, and then has 1 Si at 2.62 Å and 2 Cu at 2.77 Å. At a charge of −1, with one unpaired electron and 45% of the atoms' spin on one Si and one Hg, one Hg atom nearby moves 2.6 Å, into the empty site, and then has 1 Si at 2.61 Å and 2 Cu at 2.68 Å.", "That near the valence-band top, and at so high a charge, (+2/0) may not lie in the gap at all, given the error of the correction for the cell's size. Not every starting structure settled in the search for a distortion that traps an electron at a charge of +2, so a lower state at a charge of +1 may have been missed.", "At a charge of 0 and −1 it has in effect become Hg on Se's site beside a vacancy of Hg. No barrier to that change was calculated, so a plain vacancy may persist, with other levels. Only the nearest neighbours are listed, so longer bonds may be left out.", "The level (0/−1) lies so near the conduction-band bottom that the charge −1 may not be stable."]}, "run_times": {"this_property": ["Our DFT code, r²SCAN single point (8 atoms, 4×4×4 k-mesh): 5 s on 4 vCPUs (AMD EPYC).", "Our DFT code, HSE06 single point with band energies (8 atoms, 5×5×5 k-mesh, bands at 2 k-points): 83 s on 16 vCPUs (AMD EPYC).", "Our DFT code, r²SCAN single point with band energies (8 atoms, 5×5×5 k-mesh, bands at 4 k-points): 11 s on 4 vCPUs (AMD EPYC).", "Our DFT code, r²SCAN DFPT permittivity and Born charges with their ground state (8 atoms, 4×4×4 k-mesh): 7.1 min on 4 vCPUs (AMD EPYC).", "Our DFT code, r²SCAN DFPT Γ-point phonons with their ground state (8 atoms, 4×4×4 k-mesh): 27 s on 16 vCPUs (AMD EPYC).", "pydefect, finite-size charge corrections, 19 runs: 2 to 3 s each on 4 vCPUs (AMD EPYC), summing to 48 s.", "Its runs, timed or not, include those on the perfect crystal, and the semilocal search for the defect's structures."]}}